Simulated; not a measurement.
{"formula": "Sr(OH)I", "space_group": "Pnma", "property": "Seebeck coefficient against doping and temperature", "of": {"carriers": "holes"}, "method": {"name": "Boltzmann equation at a constant relaxation time, on HSE06's bands with spin–orbit coupling, as our own script fitted them to its levels and r²SCAN's", "program": "The DFT code and BoltzTraP2 26.3.1", "known_error": "In our only tests with gaps over 1 eV in r²SCAN, on three oxides and TiCoSb, whose gaps reach 2.2 eV, it fell short of all 14 measured coefficients, typically by a third. Our checks add no k-points between the lines that a note describes, so a value can occasionally be off by several times what they show, above all where many bands cross near an edge, as in a supercell."}, "notes": ["Each mass is that of one parabolic band with as many holes and the same conductivity or Seebeck coefficient.", "While one sign of carrier conducts, the coefficient depends on how the relaxation time changes with energy, and not on its length. The second set of values has scattering in proportion to the density of states, which in doped crystals missed measurements by more, nearly always falling short, and sometimes had the wrong sign.", "Doping only moves the Fermi level in the static crystal's bands, which is crude at 10²¹ per cm³. Phonon drag and polarons are left out, and whether the crystal can be so doped or so heated isn't calculated.", "The remaining notes are on the crystal's structure and ground state.", "The gap in r²SCAN is typically 20 to 30% too narrow, by our tests.", "With spin–orbit coupling a gap in r²SCAN is usually too narrow, so it needn't be nearer the real one than the gap without."], "caution": "Some of these results are doubtful; see the notes after them.", "structure": {"cell": {"a": 7.754, "b": 4.26, "c": 10.823}, "sites": [["Sr", "4c", 0.1779, 0.25, 0.0792], ["O", "4c", 0.3678, 0.25, 0.4692], ["H", "4c", 0.2834, 0.25, 0.4037], ["I", "4c", 0.4736, 0.25, 0.8203]], "relaxed_in": "r²SCAN", "starting_structure": "a calculated one from the Materials Project"}, "values": {"net_doping_per_cm3": [1e+18, 1e+19, 1e+20, 1e+21], "seebeck_coefficient_microvolt_per_K": {"300 K": [677, 479, 282, 81], "600 K": [734, 536, 338, 143], "900 K": [775, 576, 378, 184]}, "seebeck_coefficient_with_scattering_by_density_of_states_microvolt_per_K": {"300 K": [626, 429, 248, 79], "600 K": [705, 507, 310, 109], "900 K": [740, 542, 344, 146]}, "seebeck_coefficient_by_axis_microvolt_per_K": {"a": {"300 K": [657, 462, 292, 307], "600 K": [912, 713, 516, 307], "900 K": [899, 700, 500, 288]}, "b": {"300 K": [680, 481, 284, 76], "600 K": [723, 524, 325, 123], "900 K": [756, 557, 359, 161]}, "c": {"300 K": [601, 403, 206, null], "600 K": [null, null, null, null], "900 K": [794, 596, 400, 225]}}, "conductivity_over_relaxation_time_1e18_per_ohm_m_s": {"300 K": [0.021, 0.2, 2.0, 18], "600 K": [0.017, 0.17, 1.7, 15], "900 K": [0.014, 0.14, 1.4, 13]}, "conductivity_over_relaxation_time_by_axis_1e18_per_ohm_m_s": {"a": {"300 K": [0.0015, 0.015, 0.13, 1.3], "600 K": [0.0032, 0.032, 0.33, 4.7], "900 K": [0.0054, 0.054, 0.55, 6.6]}, "b": {"300 K": [0.058, 0.58, 5.8, 52], "600 K": [0.047, 0.46, 4.6, 39], "900 K": [0.036, 0.36, 3.5, 30]}, "c": {"300 K": [0.0017, 0.017, 0.15, null], "600 K": [null, null, null, null], "900 K": [0.00074, 0.0074, 0.072, 0.67]}}, "fermi_level_below_the_valence_band_top_eV": {"300 K": [-0.13, -0.07, -0.01, 0.08], "600 K": [-0.33, -0.21, -0.09, 0.06], "900 K": [-0.54, -0.36, -0.18, 0.02]}, "conductivity_mass_in_electron_masses": {"300 K": [1.4, 1.4, 1.4, 1.6], "600 K": [1.7, 1.7, 1.7, 1.9], "900 K": [2.0, 2.0, 2.0, 2.2]}, "seebeck_mass_in_electron_masses": {"300 K": [4.1, 4.1, 4.1, 2.8], "600 K": [3.2, 3.2, 3.2, 2.9], "900 K": [2.9, 2.9, 2.9, 2.8]}, "highest_power_factor_over_relaxation_time_1e10_W_per_m_K2_s": {"300 K": 21, "600 K": 32, "900 K": 43}, "doping_at_that_power_factor_per_cm3": {"300 K": 3e+20, "600 K": 6e+20, "900 K": 1e+21}, "seebeck_coefficient_at_that_power_factor_microvolt_per_K": {"300 K": 180, "600 K": 180, "900 K": 184}, "gap_of_these_bands_eV": 4.72}, "ground_state": {"method": "r²SCAN", "program": "dft", "energy_above_hull_meV_per_atom": 0, "magnetic_order": "none"}, "notes_on_the_results": {"notes": ["The bands are r²SCAN's, corrected by a fit to HSE06's own levels at 38 k-points. Near the edges the fit misses a point that is left out of it by about 4 meV, on average.", "The bands have a gap of 4.72 eV, against a gap of 4.36 eV in r²SCAN with spin–orbit coupling.", "Within 0.3 eV of their top, the valence bands have maxima at Γ (one valley), at Γ (one valley, 0.03 eV lower), at the zone-boundary point k = (0, 0.5, 0.5) (one valley, 0.18 eV lower), at the zone-boundary point k = (0, 0, 0.5) (one valley, shared by 2 bands, 0.19 eV lower) and further off at other points. Here k is in the reciprocal axes of the conventional cell. Valleys with a barrier of under 15 meV between them count as one. Where two bands cross, the interpolation can make the crossing look like a valley.", "The sums count the calculated bands' states within 1.2 eV of the band edges, with BoltzTraP2's limit on the Fermi function's argument (fd._FD_XMAX) set to 60. For the second set, our script finds the mean squared velocity at each energy in bins of 0.005 meV, on up to eight randomly shifted k-meshes.", "BoltzTraP2 interpolated the bands from 330 k-points that symmetry leaves distinct, and misses further points near the edges by about 1 meV. The crystal's lattice planes lie up to 10.8 Å apart, so each k-point near a band edge was put on a line of 12 across the zone, at right angles to those planes. As a check, the sums were repeated with lines of half as many, and with a Fourier series that is smoother from one line to the next, each time with other random shifts. That changes the given tables of Seebeck coefficients and conductivities by 2% or less, with a coefficient's size taken as at least 86 μV/K and at most 500. The values along an axis are null wherever it conducts under 2% as well as the best, since the fit's errors of a few meV can exceed the bands' own dispersion along it.", "The values without an axis are for grains of all orientations side by side. It can conduct under 5% as well along a and along c as it does at best, so the coefficient there is of little use.", "The highest power factor is sought among the dopings of 10¹⁷ to 10²¹ per cm³ that give the coefficient the carriers' own sign, and leave the Fermi level within 0.5 eV of the gap. At 900 K it is still rising at one of those limits."]}, "run_times": {"this_property": ["r²SCAN+SOC single point with band energies, 6 runs (16 atoms, 36 k-points): from 12 s (bands at 8 k-points) to 51 s (bands at 96 k-points) on 16 vCPUs (AMD EPYC), summing to 2.3 min.", "Gaussian-process model of a hybrid's correction to the bands, 3 runs: 1 to 3 s each on 4 vCPUs (Intel Xeon), summing to 6 s.", "HSE06+SOC single point with band energies, 3 runs (16 atoms, 18 k-points, light settings): from 70 s (bands at 9 k-points) to 78 s (bands at 12 k-points) on 32 vCPUs (AMD EPYC), summing to 3.7 min.", "r²SCAN+SOC single point with band energies, 2 runs (16 atoms, 36 k-points, bands at 95 k-points): 39 to 45 s each on 16 vCPUs (Intel Xeon).", "BoltzTraP2, band interpolation and Boltzmann transport, 3 runs (16 atoms, 13 bands): from 12 s (330 irreducible k-points) to 17 s (220 irreducible k-points) on 4 vCPUs (AMD EPYC), summing to 42 s.", "BoltzTraP2, band interpolation and search for valleys (16 atoms, 13 bands, 146 irreducible k-points): 4 s on 4 vCPUs (AMD EPYC).", "Together these used 3.0 vCPU-hours."]}}